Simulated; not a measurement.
{"formula": "PdTiO4", "space_group": "I4_1md", "property": "self-trapping of a carrier as a small polaron", "of": {"carrier": "hole"}, "method": {"name": "r²SCAN supercell at one k-point, searched from several distortions in PBEsol, with the carrier's self-interaction avoided by taking its energy from an orbital of the distorted, neutral cell and its forces from a run with a twentieth of it, and corrected for the cell's size", "program": "VASP 6.6.1, with our DFT code for the permittivities, and pydefect 0.10.1 for the correction", "known_error": "In 34 cases in oxides and halides, of which only three were free holes, it agreed with measurement on whether a carrier traps itself."}, "caution": "Some of these results are doubtful; see the notes after them.", "structure": {"cell": {"a": 6.477, "c": 6.044}, "sites": [["Pd", "4a", 0, 0, 0], ["Ti", "4a", 0, 0, 0.4919], ["O", "8b", 0, 0.305, 0.5038], ["O", "8b", 0, 0.306, 0.99]], "relaxed_in": "r²SCAN", "starting_structure": "a calculated one from the Alexandria database"}, "values": {"trapping_energy_eV": null}, "ground_state": {"method": "r²SCAN", "program": "our DFT code", "energy_above_hull_meV_per_atom": 27, "magnetic_order": "none"}, "notes_on_the_results": {"notes": ["The supercell has 96 atoms, and its images lie 11.0 Å apart. In that cell, at one mean-value k-point, away from Γ, VASP relaxed six starting distortions with PBEsol, and then with r²SCAN the two lowest that stayed localised. In r²SCAN, at that k-point, the undistorted cell's highest filled orbital is 60% on O and 40% on Pd, counting only what lies within spheres about the atoms. The hole's level is the energy of the highest filled orbital of the distorted, neutral cell.", "The numbers below aren't settled, and the hole may not be trapped at all, since it is spread over many atoms, and bound only by the correction for the cell's size.", "The hole may trap itself, but gains only 0.09 eV over a free one at the valence-band top, which is within this method's error. Its level lies 0.44 eV above that edge, and the distortion costs 0.35 eV of that. In this small cell the hole is on the verge of spreading out, so these numbers are for the lowest-energy structure in which it stayed localised. The true polaron may be a little wider, with a slightly different energy, and its level's depth is less certain than usual.", "20% of its orbital is on one Pd, with 34% in all on two O nearby. The Pd's 6 bonds to O, of 1.98 to 2.01 Å, shorten by between 0.00 and 0.04 Å.", "These energies already include pydefect's correction for the cell's small size, mostly for the ions' polarisation beyond it. It lowers the hole's energy by 0.16 eV and deepens its level by 0.29 eV, but those parts depend on the supercell, and only the totals belong to the crystal. The correction uses a high-frequency permittivity of 9.5 to 11.0 by axis, and a static permittivity of 30 to 51 by axis.", "Other starting structures left the hole on and around one O (one with 2 Pd and 1 Ti neighbours), 0.02 eV higher (too little to tell which is truly lower). Much of the valence-band top lies on Pd.", "Hopping barrier: not settled, since at a hop's midpoint the carrier spreads too far for this cell to show whether it is still bound.", "The remaining notes are on the crystal's structure and ground state.", "In our tests on compounds of Rh, Ir, Pd, Pt or Au with oxygen or a halogen, so narrow a gap in r²SCAN was typically 45 to 65% narrower than HSE06's, which may itself be too wide."]}, "run_times": {"this_property": ["Our DFT code, r²SCAN single point (12 atoms, 72 k-points): 9 s on 4 vCPUs (Intel Xeon).", "Our DFT code, r²SCAN DFPT Γ-point phonons, permittivity and Born charges with their ground state (12 atoms, 192 k-points, further k-points of its own for the field's response): 56 s on 16 vCPUs (Intel Xeon).", "pydefect, finite-size charge corrections, 5 runs: 3 s each on 4 vCPUs, summing to 15 s."]}}